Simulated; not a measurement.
{"formula": "DyNiSb", "space_group": "F-43m", "property": "piezoelectric response", "method": {"name": "r²SCAN, from the Berry phases and stresses of strained cells, the Born charges and the vibrations at Γ, at 0 K", "program": "our DFT code", "known_error": "In our tests of r²SCAN on three crystals like wurtzite, d₃₃ was 2 to 20% from the measured one, and a soft crystal's coefficients, or those whose electrons' and atoms' parts largely cancel, can be much further off; none of those tests used our PAW files with 4f in the core."}, "notes": ["The coefficients are the independent ones of one domain, in Voigt's notation, with x along a and y in the plane of a and b. e is for a held strain, and d for a free crystal. Both change sign in the inverted crystal.", "The values leave out spin–orbit coupling.", "The remaining notes are on the crystal's structure and ground state.", "Dy is calculated as trivalent, with its 4f electrons held in the core, so their moment and levels are left out. Its PAW file is pslibrary's, regenerated with an added f projector that was set by agreement with VASP.", "The ground state's values with spin–orbit coupling are our DFT code's without it, plus the changes that VASP finds in r²SCAN, since our DFT code can't add it with our PAW files that hold 4f electrons in the core."], "caution": "The crystal's structure or ground state is in some doubt; see the notes after the results.", "structure": {"cell": {"a": 6.309}, "sites": [["Dy", "4a", 0, 0, 0], ["Ni", "4c", 0.25, 0.25, 0.25], ["Sb", "4b", 0.5, 0.5, 0.5]], "relaxed_in": "r²SCAN", "starting_structure": "a measured one from the Crystallography Open Database"}, "values": {"largest_longitudinal_e_C_per_m2": 0.4, "largest_longitudinal_d_pC_per_N": 3.8, "largest_shear_d_pC_per_N": 6.6, "size_of_hydrostatic_d_pC_per_N": 0.0, "largest_longitudinal_g_mV_m_per_N": 21.3, "largest_thickness_coupling_k2_percent": 0.5, "largest_shear_thickness_coupling_k2_percent": 1.3, "largest_clamped_film_e31f_C_per_m2": 0.43, "largest_harvesting_figure_GPa": 1.0, "e_C_per_m2": {"e14": 0.35}, "d_pC_per_N": {"d14": 6.6}, "elastic_constants_GPa": {"C11": 211, "C12": 45.9, "C44": 53.1}}, "ground_state": {"method": "r²SCAN", "program": "our DFT code", "energy_above_hull_meV_per_atom": 0, "magnetic_order_without_4f_moments": "none"}, "notes_on_the_results": {"notes": ["The longitudinal e is largest in size along [111], at +0.40 C/m². Of that, −0.01 comes from the electrons with the atoms held, and +0.41 from the atoms' shifts, to which the vibration at 174 cm⁻¹ (80% Ni and 18% Dy, by kinetic energy) gives +0.38.", "A plate's most nearly longitudinal thickness vibration has a coupling k² of up to 0.5%, with the plate's normal along [111]. Along it, the static permittivity with the cell held is 19.8, and the stiffness against stretching is 172 GPa. A shear thickness vibration's k² is up to 1.3%, with the normal along [110]. Its motion is along (x, y, z) = (0.00, 0.00, 1.00), with an e of 0.35 C/m² in size and a stiffness at zero field of 53.1 GPa. The static permittivity along that normal is 19.8.", "In a film that its substrate holds in the plane, the transverse coefficient e₃₁,f, which is the charge on its faces for a stretch in the plane, is up to 0.43 C/m² in size, with the film's normal along (x, y, z) = (0.39, 0.39, 0.83). With that normal, e₃₁,f is −0.43 C/m² for a stretch along (x, y, z) = (0.71, −0.71, 0.00), against −0.09 for one across that. Of the −0.43, +0.01 comes from the electrons with the atoms held, and −0.44 from the atoms' shifts, to which the vibration at 174 cm⁻¹ (80% Ni and 18% Dy, by kinetic energy) gives −0.40. The harvesting figure e₃₁,f²/ε is up to 1.0 GPa, with the normal along (x, y, z) = (0.39, 0.39, 0.83), where the film's relative permittivity is 19.9.", "In size, the largest longitudinal d is 3.8 pC/N, along [111]. The largest voltage coefficient g of a plate with electrodes on its faces, which is d over the free crystal's permittivity, both along its normal, is 21.3 mV m/N, along [111]. The largest shear coefficient of any cut is 6.6 pC/N in size, with the field along [001], and the shear in the plane normal to the field. The crystal isn't polar, so an equal pressure on all sides gives no polarisation.", "The remaining notes are on the crystal's structure and ground state.", "Learned potentials relaxed some other structures of this formula and put them higher, and DFT didn't calculate them, so one may still be lower.", "Without spin–orbit coupling, a narrow gap in r²SCAN of a compound of Sb, Te, Hg or Tl can be too wide as well as too narrow."]}, "run_times": {"this_property": ["Our DFT code, r²SCAN DFPT Γ-point phonons, permittivity and Born charges with their ground state (3 atoms, 7×7×7 k-mesh, 10×10×10 non-uniform k-mesh for the field's response in a reduced basis): 2.2 min on 4 vCPUs (AMD EPYC).", "Our DFT code, r²SCAN single point with Berry-phase polarisation, 3 runs (3 atoms, 8×8×8 k-mesh): 11 to 20 s each on 4 vCPUs (AMD EPYC), summing to 49 s.", "Together these used 12 vCPU-minutes."]}}